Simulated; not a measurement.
{"formula": "Sr2Ni5Sn4", "space_group": "C2/m", "property": "Mössbauer parameters", "of": {"nucleus": "119Sn"}, "method": {"name": "r²SCAN", "program": "dft", "known_error": "In our tests its isomer shifts missed 27 measured ones by 0.12 mm/s on average, and its splittings were typically a quarter off, and too large for tin(II)."}, "notes": ["The parameters are for atoms at rest. Velocities are for the γ ray of 23.87 keV. The splitting has the sign of eQVzz, for the excited level's tabulated quadrupole moment Q of −132 mb (Stone, IAEA, INDC(NDS)-0833, 2021). A site's number counts its element's sites in the structure's order.", "The isomer shift is against CaSnO₃ or SnO₂, from the density at the nucleus by a straight line that is fitted to the measured shifts of 27 sites. How well it ranks similar crystals hasn't been tested.", "Spin–orbit coupling is left out, which can move the gradients at and beside Sn. In our tests it moved some heavy elements' by next to nothing, and Bi's in Bi₂Se₃ by over half."], "caution": "The crystal's structure or ground state is in some doubt; see the notes after the results.", "values": {"sites": {"Sn1": {"isomer_shift_mm_per_s": 1.94, "quadrupole_splitting_mm_per_s": -1.61, "Vzz_1e21_V_per_m2": 19.4, "asymmetry": 0.02, "Vzz_axis": "at 65° to its shortest bond (to Ni)"}, "Sn2": {"isomer_shift_mm_per_s": 1.73, "quadrupole_splitting_mm_per_s": 0.61, "Vzz_1e21_V_per_m2": -7.27, "asymmetry": 0.34, "Vzz_axis": "at 26° to its shortest bond (to Ni)"}}, "mean_isomer_shift_mm_per_s": 1.83}, "structure": {"cell": {"a": 12.778, "b": 4.207, "c": 9.23, "beta": 113.45}, "sites": [["Sr", "4i", 0.311, 0, 0.3407], ["Ni", "2a", 0, 0, 0], ["Ni", "4i", 0.1424, 0, 0.8901], ["Ni", "4i", 0.4822, 0, 0.7992], ["Sn", "4i", 0.0411, 0, 0.3537], ["Sn", "4i", 0.3506, 0, 0.9434]], "relaxed_in": "r²SCAN", "starting_structure": "a guess, made by putting other elements into a known structure and scaling its cell"}, "ground_state": {"method": "r²SCAN", "program": "dft", "energy_above_hull_meV_per_atom": 48, "magnetic_order": "none"}, "notes_on_the_results": {"notes": ["By Löwdin's projections, Sn1's valence shell holds 1.41 s and 3.02 p electrons, of which the p orbital along the axis of Vzz holds 0.89 electrons, and the two across it 1.07 each on average; Sn2's valence shell holds 1.44 s and 3.05 p electrons, of which the p orbital along the axis of Vzz holds 1.04 electrons, and the two across it 1.00 each on average. These counts move charge from anions to cations, so they compare only between sites with like neighbours, and to about 0.03 electron. In our tests an imbalance of under 0.2 electron followed the gradient poorly. In a few test crystals an s electron was worth about +3.6 mm/s of shift, and a p electron −0.4.", "The remaining notes are on the crystal's structure and ground state.", "The crystal's relaxation moved far from the starting structure."]}, "run_times": {"this_property": ["r²SCAN single point with electric field gradients, 2 runs (11 atoms): 18 s (432 k-points) and 28 s (864 k-points) on 16 vCPUs (AMD EPYC).", "r²SCAN single point (11 atoms, 432 k-points): 22 s on 16 vCPUs (AMD EPYC).", "Together these used 18 vCPU-minutes."]}}